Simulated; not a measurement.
{"formula": "Bi3AlSe6", "space_group": "Cmc2_1", "property": "electric field gradients and quadrupole couplings", "method": {"name": "r²SCAN+rVV10", "program": "dft", "known_error": "In our tests on 74 crystals, 83 quadrupole couplings of various elements lay typically 10% from the measured ones, and within 25% four times in five, though small ones can be far off."}, "notes": ["The gradients are for atoms at rest. Vzz is the tensor's principal value of largest size. A coupling is the size of eQVzz/h, for the isotope's tabulated quadrupole moment Q (Stone, IAEA, INDC(NDS)-0833, 2021, and for Bi arXiv:2503.19488). A site's number counts its element's sites in the structure's order. The gradients are calculated with harder PAW data than usual, which can change the gradients at elements other than Bi by about a tenth.", "Spin–orbit coupling is left out, which can move the gradients at and beside Bi. In our tests it moved some heavy elements' by next to nothing, and Bi's in Bi₂Se₃ by over half.", "The remaining notes are on the crystal's structure and ground state.", "Without spin–orbit coupling, the gap in r²SCAN+rVV10 of a compound of Pb, Bi or Po can be far wider than the real one, as it is in PbTe and Bi₂Te₃.", "With spin–orbit coupling a gap in r²SCAN+rVV10 is usually too narrow, so it needn't be nearer the real one than the gap without."], "caution": "Some of these results are doubtful; see the notes after them.", "values": {"sites": {"Bi1": {"Vzz_1e21_V_per_m2": 6.55, "asymmetry": 0.69, "Vzz_axis": "towards a neighbouring Se", "isotope": "209Bi", "quadrupole_coupling_size_MHz": 66.9, "highest_NQR_line_MHz": 10.7}, "Bi2": {"Vzz_1e21_V_per_m2": -14.0, "asymmetry": 0.77, "Vzz_axis": "towards a neighbouring Se", "isotope": "209Bi", "quadrupole_coupling_size_MHz": 143, "highest_NQR_line_MHz": 22.6}, "Al": {"Vzz_1e21_V_per_m2": -1.12, "asymmetry": 0.04, "isotope": "27Al", "quadrupole_coupling_size_MHz": 3.96, "highest_NQR_line_MHz": 1.19}, "Se1": {"Vzz_1e21_V_per_m2": 9.17, "asymmetry": 0.19}, "Se2": {"Vzz_1e21_V_per_m2": 1.61, "asymmetry": 0.87}, "Se3": {"Vzz_1e21_V_per_m2": 6.96, "asymmetry": 0.8}, "Se4": {"Vzz_1e21_V_per_m2": 8.95, "asymmetry": 0.52}}}, "structure": {"cell": {"a": 11.452, "b": 14.166, "c": 6.831}, "sites": [["Bi", "4a", 0, 0.1013, 0], ["Bi", "8b", 0.1845, 0.3983, 0.0919], ["Al", "4a", 0, 0.3009, 0.6327], ["Se", "4a", 0, 0.2792, 0.2896], ["Se", "4a", 0, 0.4555, 0.7748], ["Se", "8b", 0.1622, 0.0309, 0.2984], ["Se", "8b", 0.165, 0.234, 0.8008]], "relaxed_in": "r²SCAN+rVV10", "starting_structure": "a calculated one from the Alexandria database"}, "ground_state": {"method": "r²SCAN+rVV10", "program": "dft", "energy_above_hull_meV_per_atom": 59, "magnetic_order": "none"}, "notes_on_the_results": {"notes": ["By Löwdin's projections, Bi1's p orbital along the axis of Vzz holds 0.74 electrons, and the two across it 0.75 each on average; Bi2's p orbital along the axis of Vzz holds 0.77 electrons, and the two across it 0.74 each on average. These counts move charge from anions to cations, so they compare only between sites with like neighbours, and to about 0.03 electron. In our tests an imbalance of under 0.2 electron followed the gradient poorly.", "Where the asymmetry is near 1, Vzz's sign and axis say little.", "The remaining notes are on the crystal's structure and ground state.", "The ground state's band edges weren't searched for again with spin–orbit coupling, so its gap with that may be too wide."]}, "run_times": {"this_property": ["r²SCAN+rVV10 single point with electric field gradients (20 atoms, 80 k-points, 800 eV cutoff): 74 s on 16 vCPUs (AMD EPYC).", "r²SCAN+rVV10 single point (20 atoms, 80 k-points): 33 s on 16 vCPUs (AMD EPYC).", "Together these used 29 vCPU-minutes."]}}